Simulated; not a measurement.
{"material": "amorphous SiO₂/largely crystalline HfO₂ with an oxide layer of 75% Pm and 25% Eu", "family": "dipole layers between amorphous silica and largely crystalline hafnia", "design": {"dopant": "Eu", "codopant": "Pm", "share": 75}, "added_cations_1e14_per_cm2": {"Eu": 1.81, "Pm": 5.44}, "method": "Learned potentials made this structure. NEP89 quenched the two films, and PET-MAD relaxed them, and then, with every mass set to 25 u, melted the middle of the stack at 5000 K, held it at 3200 K for 4.5 ps, cooled it to 1400 K in 9 ps and then to 100 K, and relaxed it. r²SCAN in VASP at 420 eV (PAW, Γ point, dipole correction) then relaxed it for up to 12 steps, towards 0.12 eV/Å. Atoms tagged 0 stayed where the potentials put them, and those tagged 2 moved as one body. A threshold shift is the vacuum step of a blank, which is the same stack with a layer of HfO₂, less this stack's. The learned potential is poor for open 4f shells, so it melted Y in place of Eu, and only the DFT relaxation tells the two apart. There Eu is trivalent, with its 4f electrons held in the core, so their levels are left out of the gap. The learned potential is poor for open 4f shells, so it melted La in place of Pm, and only the DFT relaxation tells the two apart. There Pm is trivalent, with its 4f electrons held in the core, so their levels are left out of the gap. Our DFT code has no PAW file of Eu, Gd or Yb with 4f in the core, so VASP calculated these cells. The undoped ones are our DFT code's.", "check_against_measurements": "This method missed its check: for six elements, differences between mean shifts were 0.32 V off, where 0.25 was allowed and predicting no change gives 0.44. That supports a large change's direction, and not its size. The other quantities are unchecked. No measured shift was compared for Eu. No measured shift was compared for Pm.", "limits": "There is no silicon channel, gate metal or fixed charge, and the layer was put at the interface by hand. The potentials have no explicit long-range electrostatics. PET-MAD's energies favour large dipoles more than r²SCAN's do, so it probably exaggerates differences between layers. The slab's free faces can set its gap. The melt's height is fixed by an assumed volume for each oxide, which the added thickness mostly repeats.", "note": "This is one small glass. Its step scatters from glass to glass by 0.6 to 1.2 V, depending on the layer, so only the mean of many is a prediction. A state's shares are of its weight inside VASP's PAW spheres, and another division would give other shares.", "caution": "Some of these results are doubtful; see the notes after them.", "zero_of_the_shifts": "The blank only adds HfO₂ to HfO₂, which should shift nothing, yet its vacuum step lies 0.26 ± 0.05 V from that of the stack with no layer, for an unknown cause. So the zero of these shifts is unsure by about that much, and those from the blank were mostly more negative than the measured ones.", "threshold_shift_of_all_cells_V": {"mean": -0.5, "standard_error": 0.063, "cells": 128, "mean_from_the_stack_with_no_layer": -0.236}, "r2SCAN": {"vacuum_step_hafnia_less_silica_eV": -0.205, "slab_gap_eV": 4.001, "highest_filled_state_shares": {"Si": 0.0, "O": 0.94, "Hf": 0.06, "Pm": 0.0, "Eu": 0.0}, "lowest_empty_state_shares": {"Si": 0.0, "O": 0.18, "Hf": 0.35, "Pm": 0.45, "Eu": 0.01}, "threshold_shift_V": -1.816, "largest_force_left_eV_per_angstrom": 0.106, "dopants": {"Eu": {"effective_coordination_number": 6.18, "oxygen_bond_angstrom": 2.324, "share_of_its_oxygens_on_Si": 0.31, "share_of_its_oxygens_on_Hf": 0.77}, "Pm": {"effective_coordination_number": 5.17, "oxygen_bond_angstrom": 2.339, "share_of_its_oxygens_on_Si": 0.4, "share_of_its_oxygens_on_Hf": 0.64}}, "Si_O_Si_bridges": 42, "oxygens_on_one_Si": 12, "O_O_bonds": 0}, "structure_from_the_learned_potentials": {"cell_angstrom": [10.5, 10.5, 29.0], "elements": "Si O O Si O O Si O O O O O O O O O O O Si Si O Si O O O O Si Si O O Si O O Si Si O Si O Si Si O O O O Si Si O O O O O O O Si Si O O O Si Si Si O O Si O O O Si O O O Si O Hf Hf O Hf O O O Hf O O Hf O O O O O O Hf Hf Hf O O O O Hf O Hf Hf O O Hf Hf O O Hf O Hf Hf O Hf O Hf O Hf O O O O O Hf O O Hf O O O Hf O O O O O O O O O O O Hf O Hf Pm O O Pm Pm O O O Eu O Pm O O Pm O Pm O Eu O O", "tags": "11011001011100100110111101100100010001010000011110010010001101101000101011122212211221222112121122221112122112222112111122112212112121122122111211111111111111111111", "positions_angstrom": [[4.426, 9.711, 11.306], [3.672, 6.772, 9.552], [6.627, 9.704, 5.264], [9.293, 0.248, 10.49], [9.288, 3.989, 12.852], [6.718, 4.893, 7.458], [4.509, 2.993, 8.171], [5.883, 2.938, 9.064], [7.6, 8.615, 7.556], [2.74, 6.214, 11.866], [6.898, 0.491, 14.425], [0.087, 9.742, 10.341], [5.556, 5.339, 5.121], [1.045, 4.351, 5.782], [4.462, 8.137, 11.722], [8.348, 3.036, 8.121], [1.243, 9.675, 5.395], [7.48, 4.849, 10.0], [10.038, 9.067, 16.013], [0.204, 8.68, 6.172], [5.724, 10.35, 11.963], [1.321, 7.04, 11.652], [8.049, 9.974, 9.741], [3.952, 2.372, 12.17], [4.457, 6.346, 7.241], [8.967, 0.356, 12.061], [4.084, 6.694, 11.096], [7.862, 9.688, 6.341], [9.864, 2.401, 6.084], [0.484, 3.788, 10.747], [4.021, 10.445, 8.281], [7.293, 3.114, 5.673], [2.915, 6.08, 5.148], [0.681, 2.579, 9.688], [3.371, 5.82, 8.303], [4.822, 3.277, 6.592], [7.117, 3.914, 8.702], [1.274, 7.577, 10.114], [1.555, 5.878, 6.037], [6.906, 6.118, 10.87], [3.652, 4.265, 8.721], [3.831, 10.454, 5.16], [1.917, 5.953, 7.619], [3.85, 1.557, 8.37], [6.113, 4.17, 6.119], [2.668, 1.496, 11.742], [6.829, 7.502, 9.965], [0.961, 8.241, 15.984], [7.634, 6.444, 12.293], [1.891, 1.73, 6.013], [5.171, 9.845, 7.299], [1.974, 1.777, 10.286], [8.015, 0.734, 6.83], [0.844, 2.901, 6.518], [0.221, 4.407, 12.235], [9.223, 9.119, 5.663], [2.683, 10.059, 7.445], [0.941, 3.118, 8.132], [0.176, 8.463, 9.33], [7.868, 8.452, 9.139], [2.395, 0.167, 5.959], [1.386, 4.366, 13.368], [1.29, 8.073, 12.888], [8.362, 2.306, 6.651], [4.316, 9.799, 9.698], [4.749, 7.971, 5.242], [0.517, 7.113, 5.78], [4.431, 6.442, 5.626], [9.27, 7.663, 9.387], [0.293, 8.938, 7.779], [9.857, 1.61, 9.795], [5.069, 9.499, 5.7], [10.46, 2.22, 18.051], [8.924, 3.534, 18.453], [1.421, 1.022, 17.021], [3.665, 9.172, 22.06], [4.782, 7.423, 22.348], [6.147, 0.42, 23.821], [6.783, 6.118, 15.539], [3.663, 5.677, 22.06], [4.78, 0.422, 22.346], [9.637, 5.973, 15.135], [2.018, 4.116, 19.67], [7.446, 9.166, 23.449], [3.665, 2.174, 22.058], [10.101, 7.458, 20.147], [8.915, 5.669, 22.06], [6.191, 2.166, 21.862], [8.59, 0.416, 23.871], [7.812, 9.605, 19.352], [0.782, 5.761, 19.635], [2.197, 9.17, 23.453], [5.325, 7.217, 16.609], [3.341, 3.924, 23.872], [5.358, 2.491, 17.625], [7.869, 5.19, 19.203], [8.59, 3.915, 23.87], [4.78, 3.925, 22.346], [8.595, 7.418, 23.877], [7.442, 2.166, 23.447], [5.929, 3.981, 15.964], [2.909, 10.322, 16.344], [5.142, 0.354, 20.068], [2.194, 2.172, 23.448], [8.221, 5.332, 13.922], [0.898, 3.923, 23.822], [8.917, 9.166, 22.059], [2.528, 8.516, 17.514], [5.056, 3.946, 20.123], [10.034, 7.418, 22.352], [10.03, 3.918, 22.347], [0.946, 9.161, 21.869], [7.445, 5.667, 23.449], [2.093, 6.9, 18.674], [9.782, 9.29, 19.354], [3.346, 7.425, 23.879], [5.972, 9.026, 19.584], [5.804, 8.708, 15.388], [7.729, 2.178, 19.236], [10.282, 0.53, 20.254], [6.193, 9.164, 21.865], [6.153, 7.418, 23.822], [5.881, 2.16, 19.616], [7.86, 3.983, 16.796], [6.148, 3.921, 23.82], [2.194, 5.673, 23.452], [10.265, 5.263, 17.982], [0.941, 2.166, 21.864], [10.09, 3.832, 20.227], [0.984, 2.268, 19.83], [6.192, 5.668, 21.864], [4.011, 4.665, 15.438], [0.943, 5.666, 21.866], [2.502, 1.687, 18.667], [1.01, 9.726, 18.245], [3.341, 0.424, 23.871], [8.914, 2.165, 22.056], [9.248, 8.812, 14.602], [0.903, 7.417, 23.827], [0.899, 0.422, 23.822], [4.588, 8.887, 17.94], [6.048, 5.7, 19.575], [5.09, 7.356, 20.279], [10.031, 0.417, 22.347], [7.105, 8.992, 13.552], [6.872, 3.92, 14.144], [5.36, 5.726, 11.273], [3.242, 3.896, 17.803], [5.208, 0.366, 16.217], [6.662, 7.371, 18.21], [2.095, 2.627, 16.069], [1.595, 1.635, 12.957], [3.051, 3.112, 14.198], [5.242, 5.285, 17.696], [1.517, 6.37, 14.798], [5.031, 2.294, 14.912], [9.251, 8.559, 17.334], [6.373, 2.001, 12.904], [3.35, 7.23, 16.159], [0.391, 10.194, 13.335], [0.096, 6.028, 11.932], [8.505, 6.338, 17.175], [3.032, 10.385, 11.818], [10.48, 0.141, 15.793]]}, "structure_after_r2SCAN": {"cell_angstrom": [10.5, 10.5, 29.0], "elements": "Si O O Si O O Si O O O O O O O O O O O Si Si O Si O O O O Si Si O O Si O O Si Si O Si O Si Si O O O O Si Si O O O O O O O Si Si O O O Si Si Si O O Si O O O Si O O O Si O Hf Hf O Hf O O O Hf O O Hf O O O O O O Hf Hf Hf O O O O Hf O Hf Hf O O Hf Hf O O Hf O Hf Hf O Hf O Hf O Hf O O O O O Hf O O Hf O O O Hf O O O O O O O O O O O Hf O Hf Pm O O Pm Pm O O O Eu O Pm O O Pm O Pm O Eu O O", "tags": "11011001011100100110111101100100010001010000011110010010001101101000101011122212211221222112121122221112122112222112111122112212112121122122111211111111111111111111", "positions_angstrom": [[4.298, 9.587, 11.273], [3.629, 6.796, 9.526], [6.627, 9.704, 5.264], [9.154, 0.243, 10.405], [8.881, 4.077, 12.645], [6.718, 4.893, 7.458], [4.509, 2.993, 8.171], [5.888, 2.926, 9.046], [7.6, 8.615, 7.556], [2.588, 6.07, 11.753], [6.55, 0.441, 14.402], [-0.064, 9.683, 10.401], [5.556, 5.339, 5.121], [1.045, 4.351, 5.782], [4.356, 8.027, 11.734], [8.348, 3.036, 8.121], [1.243, 9.675, 5.395], [7.449, 4.851, 9.996], [9.645, 9.27, 15.637], [0.204, 8.68, 6.172], [5.599, 10.246, 11.909], [1.155, 6.886, 11.518], [7.913, 9.915, 9.74], [3.786, 2.218, 11.938], [4.457, 6.346, 7.241], [8.866, 0.526, 11.948], [3.962, 6.598, 11.077], [7.862, 9.688, 6.341], [9.864, 2.401, 6.084], [0.254, 3.517, 10.742], [4.021, 10.445, 8.281], [7.293, 3.114, 5.673], [2.915, 6.08, 5.148], [0.563, 2.438, 9.596], [3.371, 5.82, 8.303], [4.822, 3.277, 6.592], [7.117, 3.914, 8.702], [1.276, 7.62, 10.059], [1.555, 5.878, 6.037], [6.786, 6.1, 10.83], [3.652, 4.265, 8.721], [3.831, 10.454, 5.16], [1.917, 5.953, 7.619], [3.85, 1.557, 8.37], [6.113, 4.17, 6.119], [2.497, 1.31, 11.604], [6.721, 7.446, 9.878], [0.524, 8.38, 15.659], [7.423, 6.523, 12.26], [1.891, 1.73, 6.013], [5.171, 9.845, 7.299], [1.83, 1.566, 10.137], [8.015, 0.734, 6.83], [0.844, 2.901, 6.518], [-0.168, 4.408, 12.039], [9.223, 9.119, 5.663], [2.683, 10.059, 7.445], [0.941, 3.118, 8.132], [0.119, 8.452, 9.323], [7.798, 8.4, 9.13], [2.395, 0.167, 5.959], [0.923, 4.503, 13.242], [0.979, 7.835, 12.81], [8.362, 2.306, 6.651], [4.265, 9.742, 9.672], [4.749, 7.971, 5.242], [0.517, 7.113, 5.78], [4.431, 6.442, 5.626], [9.218, 7.64, 9.355], [0.293, 8.938, 7.779], [9.762, 1.447, 9.498], [5.069, 9.499, 5.7], [10.023, 2.367, 17.577], [8.525, 3.711, 17.941], [1.021, 1.205, 16.592], [3.168, 9.305, 21.585], [4.286, 7.556, 21.873], [5.65, 0.554, 23.346], [6.394, 6.352, 15.152], [3.167, 5.81, 21.585], [4.283, 0.555, 21.871], [9.257, 6.114, 14.891], [1.547, 4.267, 19.182], [6.949, 9.299, 22.974], [3.168, 2.308, 21.583], [9.567, 7.585, 19.663], [8.418, 5.802, 21.585], [5.695, 2.3, 21.387], [8.093, 0.549, 23.396], [7.327, 9.721, 18.95], [0.356, 5.924, 19.208], [1.7, 9.304, 22.978], [4.811, 7.239, 16.235], [2.844, 4.057, 23.397], [4.919, 2.548, 17.254], [7.411, 5.315, 18.714], [8.093, 4.048, 23.395], [4.283, 4.058, 21.871], [8.098, 7.551, 23.402], [6.946, 2.299, 22.972], [5.494, 3.96, 15.64], [2.481, 10.474, 15.937], [4.698, 0.495, 19.62], [1.698, 2.306, 22.973], [7.809, 5.291, 13.858], [0.402, 4.056, 23.347], [8.42, 9.299, 21.584], [2.071, 8.7, 17.152], [4.601, 4.045, 19.669], [9.537, 7.551, 21.877], [9.533, 4.051, 21.872], [0.449, 9.294, 21.394], [6.948, 5.8, 22.974], [1.607, 7.178, 18.383], [9.313, 9.466, 18.943], [2.85, 7.558, 23.404], [5.487, 9.149, 19.175], [5.124, 8.76, 15.016], [7.323, 2.37, 18.726], [9.788, 0.699, 19.801], [5.696, 9.297, 21.39], [5.656, 7.551, 23.347], [5.51, 2.273, 19.223], [7.525, 4.169, 16.216], [5.652, 4.054, 23.345], [1.698, 5.806, 22.977], [9.877, 5.418, 17.546], [0.445, 2.299, 21.389], [9.606, 3.967, 19.757], [0.501, 2.427, 19.375], [5.696, 5.801, 21.389], [3.722, 4.777, 15.124], [0.446, 5.8, 21.391], [2.046, 1.807, 18.279], [0.546, 9.92, 17.82], [2.844, 0.557, 23.396], [8.417, 2.298, 21.581], [8.89, 8.92, 14.233], [0.406, 7.55, 23.352], [0.402, 0.556, 23.347], [4.108, 9.044, 17.555], [5.602, 5.82, 19.172], [4.59, 7.467, 19.829], [9.534, 0.55, 21.872], [6.718, 8.919, 13.518], [6.346, 3.948, 13.789], [5.247, 5.632, 11.181], [2.923, 3.896, 17.497], [4.754, 0.375, 15.921], [6.133, 7.497, 17.823], [1.74, 2.86, 15.772], [1.397, 1.498, 12.784], [2.714, 3.244, 13.84], [4.836, 5.332, 17.329], [1.001, 6.363, 14.744], [4.631, 2.281, 14.656], [8.771, 8.871, 16.937], [6.042, 1.88, 12.86], [2.825, 7.24, 15.933], [0.172, 10.06, 13.05], [-0.128, 5.92, 11.4], [8.087, 6.627, 16.877], [2.87, 10.207, 11.758], [10.147, 0.302, 15.314]]}, "notes_on_the_results": {"known_limit": "Where our DFT code holds a lanthanide's 4f shell in the core, it uses pslibrary's PAW files with an added f projector. That projector was set by agreement with VASP, so a repeat in VASP isn't wholly independent. "}, "run_times": ["melt and quench of 2 cells with the learned potential PET-MAD, 64 runs (164 atoms): 1,916 to 7,999 s each on 4 vCPUs (AMD EPYC, Intel Xeon).", "r²SCAN relaxation in VASP, 128 runs (164 atoms): 861 to 7,116 s each on 16 vCPUs (AMD EPYC, Intel Xeon).", "HSE06 single point in VASP, 4 runs (164 atoms): 1,146 to 2,007 s each on 16 vCPUs (AMD EPYC)."]}